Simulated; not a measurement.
{"formula": "C9H13NO2S", "space_group": "P2_1", "property": "Bader charges", "method": {"name": "r²SCAN+rVV10, with Bader's analysis of the density", "program": "our DFT code", "known_error": "In our tests on over 100 crystals, our DFT code's and VASP's mean charges of an element differed by 0.01 e in the median, and by about 0.3 e at most, in perchlorates, where our DFT code's match a calculation with all the electrons."}, "notes": ["Sites are numbered by element in the order of the structure's list, and are given only where an element's atoms differ by 0.05 e or more.", "A Bader charge is not an oxidation state: in a salt it's usually smaller, and in an alloy it also counts how the atoms share the space.", "Our own script averages the atoms' charges, and gives any maximum of the density on a bond between two like atoms of a non-metal or metalloid to those atoms.", "The remaining notes are on the crystal's structure and ground state.", "In a crystal of molecules, the gap in r²SCAN+rVV10 was typically 35 to 45% narrower than by G₀W₀ in our tests."], "values": {"mean_charges_e": {"C": -0.01, "H": 0.09, "O": -1.4, "N": -1.44, "S": 3.16}, "charges_of_unlike_sites_e": {"C1": -0.04, "C2": -0.04, "C3": 0.3, "C4": -0.01, "C5": -0.03, "C6": -0.02, "C7": -0.01, "C8": -0.21, "C9": -0.03, "H1": 0.49, "H2": 0.07, "H3": 0.07, "H4": 0.02, "H5": 0.03, "H6": 0.07, "H7": 0.1, "H8": 0.01, "H9": 0.03, "H10": 0.03, "H11": 0.11, "H12": 0.09, "H13": 0.04}, "mean_basin_volumes_Å3": {"C": 10.2, "H": 6.1, "O": 19.1, "N": 14.7, "S": 5.7}}, "structure": {"cell": {"a": 8.011, "b": 5.709, "c": 10.132, "beta": 96.43}, "sites": [["C", "2a", 0.1002, 0.0016, 0.3452], ["C", "2a", 0.1403, 0.0701, 0.4765], ["C", "2a", 0.1521, 0.7828, 0.3048], ["C", "2a", 0.2351, 0.928, 0.568], ["C", "2a", 0.2492, 0.6393, 0.3944], ["C", "2a", 0.2715, 1, 0.7105], ["C", "2a", 0.2929, 0.7117, 0.525], ["C", "2a", 0.3695, 0.833, 0.0557], ["C", "2a", 0.3984, 0.558, 0.6207], ["H", "2a", 0.0115, 0.8197, 0.1233], ["H", "2a", 0.0274, 0.1156, 0.2752], ["H", "2a", 0.0956, 0.2379, 0.5083], ["H", "2a", 0.2196, 0.1726, 0.7267], ["H", "2a", 0.2156, 0.8765, 0.7756], ["H", "2a", 0.2879, 0.4683, 0.3631], ["H", "2a", 0.3, -0.0104, 0.0211], ["H", "2a", 0.3376, 0.5319, 0.7111], ["H", "2a", 0.4066, 0.0027, 0.7425], ["H", "2a", 0.4205, 0.3876, 0.5776], ["H", "2a", 0.4545, 0.7783, 0.9847], ["H", "2a", 0.4383, 0.8644, 0.1531], ["H", "2a", 0.5208, 0.6384, 0.6515], ["O", "2a", 0.1223, 0.5771, 0.9458], ["O", "2a", 0.3123, 0.4059, 0.1309], ["N", "2a", 0.0949, 0.706, 0.1733], ["S", "2a", 0.2237, 0.6061, 0.0722]], "relaxed_in": "r²SCAN+rVV10", "starting_structure": "a measured one from the Crystallography Open Database"}, "ground_state": {"method": "r²SCAN+rVV10", "program": "our DFT code", "energy_above_hull_meV_per_atom": 155, "magnetic_order": "none"}, "notes_on_the_results": {"notes": ["The remaining notes are on the crystal's structure and ground state.", "Its volume ends 8% smaller than in the measured structure from which it began. The calculation leaves out thermal and zero-point expansion."]}, "run_times": {"this_property": ["Our DFT code, r²SCAN+rVV10 single point with Bader charges (52 atoms, 90 k-points): 29 s on 16 vCPUs (AMD EPYC)."]}}